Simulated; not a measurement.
{"formula": "Mg3Au4Al2", "space_group": "C2/m", "property": "electric field gradients and quadrupole couplings", "method": {"name": "r²SCAN", "program": "dft", "known_error": "These runs use's own PAW data, which differ from the ground state's."}, "notes": ["The gradients are for atoms at rest. Vzz is the tensor's principal value of largest size. A coupling is the size of eQVzz/h, for the isotope's tabulated quadrupole moment Q (Stone, IAEA, INDC(NDS)-0833, 2021). A site's number counts its element's sites in the structure's order.", "Spin–orbit coupling is left out, which can move the gradients at and beside Au. In our tests it moved some heavy elements' by next to nothing, and Bi's in Bi₂Se₃ by over half."], "caution": "Some of these results are doubtful; see the notes after them.", "values": {"sites": {"Mg1": {"Vzz_1e21_V_per_m2": 0.21, "asymmetry": 0.57, "isotope": "25Mg", "quadrupole_coupling_size_MHz": 1.02, "highest_NQR_line_MHz": 0.29}, "Mg2": {"Vzz_1e21_V_per_m2": 1.05, "asymmetry": 0.06, "isotope": "25Mg", "quadrupole_coupling_size_MHz": 5.03, "highest_NQR_line_MHz": 1.51}, "Au1": {"Vzz_1e21_V_per_m2": 19.8, "asymmetry": 0.43, "Vzz_axis": "towards a neighbouring Al", "isotope": "197Au", "quadrupole_coupling_size_MHz": 261, "highest_NQR_line_MHz": 135}, "Au2": {"Vzz_1e21_V_per_m2": 20.2, "asymmetry": 0.31, "Vzz_axis": "at 82° to its shortest bond (to Al)", "isotope": "197Au", "quadrupole_coupling_size_MHz": 267, "highest_NQR_line_MHz": 136}, "Al": {"Vzz_1e21_V_per_m2": 2.93, "asymmetry": 0.32, "isotope": "27Al", "quadrupole_coupling_size_MHz": 10.4, "highest_NQR_line_MHz": 3.06}}}, "structure": {"cell": {"a": 10.406, "b": 4.38, "c": 8.394, "beta": 123.01}, "sites": [["Mg", "2a", 0, 0, 0], ["Mg", "4i", 0.3506, 0, 0.3118], ["Au", "4i", 0.0647, 0, 0.3882], ["Au", "4i", 0.2902, 0, 0.9297], ["Al", "4i", 0.3538, 0, 0.6818]], "relaxed_in": "r²SCAN", "starting_structure": "a calculated one from the Alexandria database"}, "ground_state": {"method": "r²SCAN", "program": "dft", "energy_above_hull_meV_per_atom": 70, "magnetic_order": "none"}, "notes_on_the_results": {"notes": ["By Löwdin's projections in the DFT code, Au1's d orbitals hold 9.68 electrons, and dxy + dx²−y² − (dxz + dyz)/2 − dz² is −0.01, with z along the axis of Vzz; Au2's d orbitals hold 9.74 electrons, and dxy + dx²−y² − (dxz + dyz)/2 − dz² is −0.04, with z along the axis of Vzz. These counts move charge from anions to cations, so they compare only between sites with like neighbours, and to about 0.03 electron. A positive imbalance makes Vzz more positive, but uneven p orbitals, which aren't counted, often outweigh it.", "The gradient at Au1 and Au2 is less sure than the known error says. Those of linear gold(I) were 11 to 38% too small, and those of square-planar gold(III) up to 1.9 mm/s off, most of all where the measured one is near zero.", "At Mg1, Mg2 and Al, a coarser mesh of k-points may change the gradient by up to a quarter, or by 0.04 × 10²¹ V/m² where it is small."]}, "run_times": {"this_property": ["r²SCAN single point with electric field gradients (9 atoms, 2,560 k-points): 74 s on 16 vCPUs (Intel Xeon).", "r²SCAN single point with electric field gradients on a coarser k-mesh as a check (9 atoms, 1,176 k-points): 80 s on 4 vCPUs (Intel Xeon).", "r²SCAN single point (9 atoms, 576 k-points): 11 s on 16 vCPUs (AMD EPYC).", "Together these used 28 vCPU-minutes."]}}